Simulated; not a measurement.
{"formula": "SrSnO3", "space_group": "Pm-3m", "property": "surface energy and band edges", "of": {"face": "(2 1 0)", "termination": "half a plane of SrO, with SnO2 at 0.91 Å beneath it as cut"}, "method": {"name": "r²SCAN on a slab, with HSE06 for the band edges that are marked so", "program": "dft", "known_error": "In our tests on ten faces, ionisation energies were on average 0.4 eV off in HSE06 and 0.8 in r²SCAN, and up to 1.1 and 1.7 too low (MgO), and seven faces' affinities 0.3 and 0.4 eV off on average, and up to 0.9 and 1.2; the surface energy is untested."}, "notes": ["The cut leaves half of one plane on each side, and a face that ends in a whole plane can have very different values.", "The cut breaks 27.1 Sr–O (2.87 Å) and 8.1 Sn–O (2.03 Å) bonds per nm², for the two new faces together.", "The slab is bare and stoichiometric. A learned potential (PET-OMat) chose its cut and starting positions, from which r²SCAN relaxed it, with its middle held. A reconstruction may have been missed.", "The values leave out spin–orbit coupling.", "The remaining notes are on the crystal's structure and ground state.", "The gap of an oxide of Zn, Cd, In or tetravalent Sn in r²SCAN is often half the real one."], "caution": "Some of these results are doubtful; see the notes after them.", "values": {"surface_energy_J_per_m2": null, "ionisation_energy_eV": 5.08, "electron_affinity_eV": 2.89, "ionisation_energy_hse06_eV": 5.79, "electron_affinity_hse06_eV": 2.63, "gap_at_face_eV": 2.2, "tensile_surface_stress_averaged_over_directions_N_per_m": 1.5, "outer_atoms_move_out_from_slab_middle_A": {"Sr": -0.22, "O": -0.18}}, "measured": ["Measured on SrSnO3 (Pnma): ionisation energy 8.024 eV (film, 11 nm, in situ UPS).", "Measured on SrSnO3 (Pnma): ionisation energy 7.923 eV (film, 11 nm, in situ UPS)."], "structure": {"cell": {"a": 4.06}, "sites": [["Sr", "1a", 0, 0, 0], ["Sn", "1b", 0.5, 0.5, 0.5], ["O", "3c", 0, 0.5, 0.5]], "relaxed_in": "r²SCAN", "starting_structure": "a calculated one from the Materials Project", "slab": {"atoms": 90, "thickness_A": 16.3, "surface_cell": {"a": 8.12, "b": 9.08, "gamma": 90.0}}}, "ground_state": {"method": "r²SCAN", "program": "dft", "energy_above_hull_meV_per_atom": 35, "magnetic_order": "none"}, "notes_on_the_results": {"notes": ["Relaxed in a learned potential, the crystal would itself distort in this face's cell. That may have lowered the surface energy by up to 0.15 J/m², so it isn't given as a value. The slab's free planes may have distorted too, so its other values are less sure.", "Relaxing moves Sr atoms by up to 1.1 Å, so the values are of a face that has rearranged, and may no longer end as it was cut.", "The surface energy isn't converged with thickness: a thinner slab gives 1.52 J/m².", "The gap at the face isn't converged with thickness: a thinner slab's is at most 1.74 eV.", "The surface stress isn't converged with thickness: a thinner slab gives 1.2 N/m.", "Another cut of this face, which the learned potential puts about as low or lower, wasn't calculated to the end or failed a check.", "The remaining notes are on the crystal's structure and ground state.", "The crystal lies 35 meV per atom above another structure of this formula, a measured one (COD 9014162) in space group Pnma."]}, "run_times": {"this_property": ["The learned potential PET-OMat, first guess at the structure, which DFT may not use (5 atoms): 12 s on 4 vCPUs (Intel Xeon).", "The learned potential PET-OMat, screening and relaxations of candidate slabs, 3 runs (at most 128 atoms): from 61 s (1 face) to 4.0 min (7 faces) on 16 vCPUs, summing to 6.1 min.", "r²SCAN single point, 14 runs: from 5 s (5 atoms, 210 k-points) to 64 s (35 atoms, 20 k-points, cell with vacuum) on 4 vCPUs (AMD EPYC), summing to 5.5 min.", "r²SCAN single point, 6 runs (cell with vacuum): from 19 s (60 atoms, 4 k-points) to 2.0 min (45 atoms, 84 k-points) on 16 vCPUs (AMD EPYC), summing to 4.3 min.", "r²SCAN relaxation in a fixed cell (20 atoms, 16 k-points, cell with vacuum, 5 steps): 27 s on 4 vCPUs (AMD EPYC).", "r²SCAN relaxation in a fixed cell, 7 runs (cell with vacuum): from 12 s (25 atoms, 12 k-points, 4 steps) to 63 s (90 atoms, 4 k-points, 8 steps) on 16 vCPUs (AMD EPYC), summing to 3.5 min.", "r²SCAN single point with band energies, 4 runs (cell with vacuum): from 19 s (30 atoms, 49 k-points, bands at 23 k-points) to 3.8 min (90 atoms, 9 k-points, bands at 14 k-points) on 16 vCPUs, summing to 5.9 min.", "r²SCAN single point with band energies, 2 runs (5 atoms, bands at 1 k-point): 4 s (128 k-points) and 4 s (5×5×5 k-mesh) on 4 vCPUs (AMD EPYC).", "HSE06 single point (5 atoms, 128 k-points): 6 s on 16 vCPUs (AMD EPYC).", "HSE06 single point, 3 runs (cell with vacuum): from 69 s (20 atoms, 16 k-points) to 22 min (60 atoms, 4 k-points) on 16 vCPUs (AMD EPYC), summing to 24 min.", "Together these used 12 vCPU-hours.", "These runs were for 4 cuts of its faces together."]}}